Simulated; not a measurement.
{"formula": "V2O3(OH)", "space_group": "Pm", "property": "refractive index and optical absorption", "method": {"name": "r²SCAN+U by independent particles, moved to HSE06's gap, without excitons, local fields, phonons or spin–orbit coupling", "program": "dft", "known_error": "We have no test on magnets, and in our tests on 54 other crystals with direct gaps over 1.2 eV, it missed the refractive index measured below the gap by 3% on average."}, "notes": ["HSE06 can hold up moments and open a false gap in a compound that is really a metal, as many with one d electron or a mixed valence are.", "The onsets share the error of HSE06's gap. In our tests on seven magnetic oxides of Ti or V, HSE06's gap was 0.9 to 2.2 eV wider than the measured one.", "Coordinates of k are in the reciprocal axes of the conventional cell.", "The remaining notes are on the crystal's structure and ground state.", "In our tests on oxides, the gap in r²SCAN with a U missed measured ones by 0.5 eV on average, and was about as often too wide as too narrow.", "r²SCAN+U can choose the wrong magnetic order, or give one to a crystal that really has none."], "caution": "Some of these results are doubtful; see the notes after them.", "structure": {"cell": {"a": 4.486, "b": 2.977, "c": 4.771, "beta": 93.34}, "sites": [["V", "1a", 0, 0, 0], ["V", "1b", 0.4653, 0.5, 0.5359], ["O", "1a", 0.2386, 0, 0.7129], ["O", "1a", 0.7104, 0, 0.3669], ["O", "1b", 0.183, 0.5, 0.2125], ["O", "1b", 0.7548, 0.5, 0.8573], ["H", "1a", 0.8955, 0, 0.4866]], "relaxed_in": "r²SCAN+U (U = 1 eV on V)", "starting_structure": "a calculated one from the Materials Project"}, "values": {"refractive_index_at_long_wavelengths": 2.62, "electronic_permittivity": 6.84, "refractive_index_at_589_nm": 3.63, "refractive_index_at_589_nm_by_polarisation": {"at 35° from c": 3.3, "along b": 3.68, "at 38° from a": 3.87}, "birefringence_at_long_wavelengths": 0.13, "birefringence_at_589_nm": 0.576, "abbe_number": null, "onset_of_direct_absorption_at_1_per_μm_eV": 1.89, "onset_above_band_gap_eV": 0.07, "onset_of_direct_absorption_at_10_per_μm_eV": 2.14, "direct_absorption_at_589_nm_per_μm": 5.1, "efficiency_of_an_ideal_solar_cell_0.5_μm_thick_by_direct_absorption_percent": 24.1}, "ground_state": {"method": "r²SCAN+U", "program": "dft", "energy_above_hull_meV_per_atom": 30, "magnetic_order": "ferromagnetic"}, "notes_on_the_results": {"notes": ["Every transition is moved up by 1.36 eV, which makes the least direct gap 1.82 eV, as in HSE06. That is also its band gap.", "The transition across r²SCAN+U's least direct gap, at the zone-boundary point k = (0.5, 0.5, 0), is weak: its Kane energy 2|p|²/m is 0.02 eV, as a mean over polarisations. The first transition at that point whose mean Kane energy is 1 eV or more lies 2.06 eV higher.", "Some polarisation reaches 1 per μm at 1.84 eV, and at 1.96 eV all of them do, a spread of 0.12 eV. The first polarisation lies at 18° from c and the last at 44° from a, 68° apart.", "Up to 9 eV, the mean ε₂, smoothed by 0.1 eV, has peaks of 8.2 at 2.5 eV, 4.4 at 5.0 eV and 5.8 at 6.1 eV.", "Light of 589 nm lies above the direct gap, so the index there is the real part of a complex one, which we haven't tested and which can change fast with the wavelength. The mean index doesn't rise from 656 nm to 486, where it is 3.15 and 2.97, so it has no Abbe number.", "Sunlight (AM1.5G) offers 19.1 mA/cm² above the band gap of 1.82 eV, of which a film 500 nm thick on a mirror, with no reflection at its front, absorbs 17.2. With only the radiative loss of a perfect absorber with that gap, a film's efficiency would be 24.1%. That is as uncertain as the absorption near the edge.", "The shift exceeds the gap that it corrects, so the strength of the absorption near the edge is uncertain. Where that absorption is strong, the index is uncertain too, even at long wavelengths. In a magnet one shift for all transitions is crude, and those within an ion's own shell, which colour many such crystals, are missing.", "The remaining notes are on the crystal's structure and ground state.", "Another structure of this formula, one built by analogy in space group Pmc2_1, lies 27 meV per atom below the crystal.", "The gap depends on the magnetic order: on the k-points of the final runs in r²SCAN+U, an order with opposed spins at +16.7 meV per V has a gap about 0.4 eV wider than the given order's."]}, "run_times": {"this_property": ["HSE06 single point with band energies (7 atoms, 147 k-points, bands at 10 k-points, spin-polarised): 38 s on 16 vCPUs (Intel Xeon).", "r²SCAN+U single point with independent-particle optics (7 atoms, 720 k-points, 360-point k-mesh for the optics, 54 bands, k·p interpolation between the k-points, spin-polarised): 45 s on 16 vCPUs (Intel Xeon).", "r²SCAN+U single point with independent-particle optics (7 atoms, 720 k-points, 1 k-point for the optics, 19 empty bands, spin-polarised): 40 s on 16 vCPUs (Intel Xeon).", "Together these used 33 vCPU-minutes."]}}